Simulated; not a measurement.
{"formula": "SnTeS4", "space_group": "C2/m", "property": "effective masses", "method": {"name": "r²SCAN+rVV10 without spin–orbit coupling or phonons, as the bare bands' conductivity masses, averaged over each edge's carriers at 300 K", "program": "The DFT code and BoltzTraP2 26.3.1", "known_error": "In our tests against HSE06 with spin–orbit coupling, r²SCAN's mean masses were 8% off for the electrons of 12 semiconductors and 13% off for the holes of nine, which were mostly too light."}, "notes": ["The layers lie in the bc plane.", "A carrier's mass is the harmonic mean over directions.", "The distance to the next band is the least at one k-point, among the states within 0.1 eV of the edge.", "Coordinates of k are in the reciprocal axes of the conventional cell.", "The remaining notes are on the crystal's structure and ground state.", "Without spin–orbit coupling, a narrow gap in r²SCAN+rVV10 of a compound of Sb, Te, Hg or Tl can be too wide as well as too narrow."], "values": {"electron_mass_mₑ": 0.5, "electron_masses_by_direction_mₑ": {"along c": 0.32, "along b": 0.52, "normal to the bc plane": 1.1}, "electron_mass_within_layers_mₑ": 0.4, "electron_density_of_states_mass_mₑ": 0.91, "effective_density_of_conduction_states_at_300_K_per_cm3": 2.2e+19, "conduction_bottom_at": "near k = (0, 0.5, 0.5)", "distance_to_the_next_conduction_band_eV": 0.97, "hole_mass_mₑ": 0.69, "hole_masses_by_direction_mₑ": {"along b": 0.41, "at 4° from c": 0.9, "at 4° from the normal to the bc plane": 1.2}, "hole_mass_within_layers_mₑ": 0.57, "hole_density_of_states_mass_mₑ": 1.2, "effective_density_of_valence_states_at_300_K_per_cm3": 3.3e+19, "valence_top_at": "near k = (0.04, 0.14, 0.48)", "distance_to_the_next_valence_band_eV": 0.91}, "structure": {"cell": {"a": 12.119, "b": 3.724, "c": 6.48, "beta": 100.16}, "sites": [["Sn", "2a", 0, 0, 0], ["Te", "2d", 0, 0.5, 0.5], ["S", "4i", 0.1277, 0, 0.3634], ["S", "4i", 0.3757, 0, 0.1148]], "relaxed_in": "r²SCAN+rVV10", "starting_structure": "a calculated one from the Open Quantum Materials Database"}, "ground_state": {"method": "r²SCAN+rVV10", "program": "dft", "energy_above_hull_meV_per_atom": 56, "magnetic_order": "none"}, "notes_on_the_results": {"notes": ["The remaining notes are on the crystal's structure and ground state.", "The crystal's relaxation began in space group P-1 with 6 atoms in the primitive cell, and ended within 0.03 Å of the higher symmetry of space group C2/m."]}, "run_times": {"this_property": ["r²SCAN+rVV10 single point with band energies, 2 runs (6 atoms, 160 k-points): 12 s (bands at 1 k-point) and 16 s (bands at 121 k-points) on 4 vCPUs (Intel Xeon).", "r²SCAN+rVV10 single point with band energies, 4 runs (6 atoms, 160 k-points): from 7 s (bands at 289 k-points) to 10 s (bands at 320 k-points) on 16 vCPUs (Intel Xeon), summing to 37 s.", "BoltzTraP2, band interpolation and Boltzmann transport (6 atoms, 3 bands, 621 irreducible k-points): 11 s on 4 vCPUs (AMD EPYC).", "Together these used 12 vCPU-minutes."]}}